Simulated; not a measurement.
{"formula": "Ag2Cu2TeO6", "space_group": "C2/m", "property": "refractive index and optical absorption", "method": {"name": "r²SCAN by independent particles, moved to HSE06's gap, without excitons, local fields, phonons or spin–orbit coupling", "program": "dft", "known_error": "We have no test on magnets, and in our tests on 54 other crystals with direct gaps over 1.2 eV, it missed the refractive index measured below the gap by 3% on average."}, "notes": ["The onsets share the error of HSE06's gap. In our tests on nine magnetic oxides of copper, HSE06's gap was always wider than the measured one, by 1.4 eV on average.", "The remaining notes are on the crystal's structure and ground state.", "r²SCAN binds monovalent Cu in oxides too weakly against divalent Cu and the metal, by about 0.1 eV for each Cu atom in our test against measurement. So it makes Cu₂O unstable against CuO and Cu, though the real one is stable.", "r²SCAN can choose the wrong magnetic order, or give one to a crystal that really has none."], "caution": "Some of these results are doubtful; see the notes after them.", "structure": {"cell": {"a": 5.617, "b": 8.763, "c": 6.17, "beta": 83.73}, "sites": [["Ag", "4g", 0, 0.1716, 0], ["Cu", "4h", 0, 0.336, 0.5], ["Te", "2c", 0, 0, 0.5], ["O", "4i", 0.2973, 0, 0.6391], ["O", "8j", 0.1319, 0.1645, 0.3132]], "relaxed_in": "r²SCAN", "starting_structure": "a calculated one, made by putting other elements into a structure from the Materials Project or the Crystallography Open Database and relaxing it with the learned potential PET-OMat"}, "values": {"refractive_index_at_long_wavelengths": 2.14, "electronic_permittivity": 4.56, "refractive_index_at_589_nm": 2.31, "refractive_index_at_589_nm_by_polarisation": {"at 25° from c": 2.16, "at 31° from a": 2.25, "along b": 2.51}, "birefringence_at_long_wavelengths": 0.22, "birefringence_at_589_nm": 0.348, "abbe_number": null, "onset_of_direct_absorption_at_1_per_μm_eV": 2.44, "onset_above_band_gap_eV": 0.15, "onset_of_direct_absorption_at_10_per_μm_eV": 2.74, "direct_absorption_at_589_nm_per_μm": 0, "efficiency_of_an_ideal_solar_cell_0.5_μm_thick_by_direct_absorption_percent": 12.5}, "ground_state": {"method": "r²SCAN", "program": "dft", "energy_above_hull_meV_per_atom": 11, "magnetic_order": "antiferromagnetic"}, "notes_on_the_results": {"notes": ["Every transition is moved up by 1.25 eV, which makes the least direct gap 2.44 eV, as in HSE06. The band gap in HSE06 is 2.29 eV, and without phonons nothing is absorbed between the two.", "The transition across r²SCAN's least direct gap is weak: its Kane energy 2|p|²/m is 0.04 eV, as a mean over polarisations. No transition at that point up to 3.0 eV higher has a mean Kane energy of 1 eV.", "Some polarisation reaches 1 per μm at 2.44 eV, and at 2.56 eV all of them do, a spread of 0.11 eV. The first polarisation lies at 34° from c and the last at 46° from c, 79° apart.", "Up to 9 eV, the mean ε₂, smoothed, has peaks of 2.6 at 3.1 eV and 4.3 at 6.3 eV.", "The mean index rises by 0.2701 from 656 to 486 nm, for an Abbe number of 4.9, which doesn't count, since the crystal absorbs at or near those wavelengths.", "Sunlight (AM1.5G) offers 9.1 mA/cm² above the band gap of 2.29 eV, of which a film 500 nm thick on a mirror, with no reflection at its front, absorbs 6.9 by direct transitions. With only the radiative loss of a perfect absorber with that gap, a film's efficiency would be 12.5%. That is as uncertain as the absorption near the edge.", "The shift exceeds the gap that it corrects, so the strength of the absorption near the edge is uncertain. Where that absorption is strong, the index is uncertain too, even at long wavelengths. In a magnet one shift for all transitions is crude, and those within an ion's own shell, which colour many such crystals, are missing. Its magnetic order, with its orbitals, has less symmetry than the given structure, and so adds to any difference between polarisations. Domains, or warmth, would average that part out. If p, d or f levels of Te form a band edge, spin–orbit coupling mixes them, which can brighten a weak or forbidden transition, though not one that parity forbids, and can shrink the spread between polarisations.", "The remaining notes are on the crystal's structure and ground state.", "Without a U, the gap in r²SCAN of a compound with moments on an open d shell can be several times too narrow."]}, "run_times": {"this_property": ["HSE06 single point with band energies (22 atoms, 24 k-points, bands at 5 k-points, spin-polarised): 92 s on 16 vCPUs (AMD EPYC).", "r²SCAN single point with independent-particle optics, 2 runs (22 atoms, 144 k-points, spin-polarised): 53 s (1 k-point for the optics, 29 empty bands) and 33 min (66 empty bands) on 16 vCPUs (AMD EPYC).", "Together these used 9.4 vCPU-hours."]}}